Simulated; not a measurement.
{"formula": "BaP2S6", "space_group": "C2/c", "property": "orbital make-up of the electronic states", "method": {"name": "r²SCAN+rVV10, with Löwdin's projections of the states", "program": "our DFT code", "known_error": "In our tests on 61 crystals, our DFT code and VASP agreed within 0.05 eV on a centre and 1 point on a share nine times in ten, but another choice of orbitals often changes a share by 10 to 60% of itself, and typically moves a centre by 0.1 eV, or by 0.3 for an early metal's d and 0.7 for a metal's p."}, "notes": ["Our DFT code projects the states on free atoms' orbitals, made orthogonal by Löwdin's method, and our own script averages over energy, so counts and shares are approximate.", "A shell's centre is the mean energy of the middle 80% of its filled states, over all its element's atoms, and its marks are the means around their 10% and 90% points. Its count includes its share of the bonds, so a formally empty shell has one too.", "Energies are from the valence-band top, and states are counted down to −17 eV. A shell may have gaps between its marks, so its centre is a mean and needn't be a level. Weight in a distant band can pull a mark far out, and the centre too.", "The shares of the highest filled and the lowest empty state are means over any states that are degenerate with them. Those within 0.3 eV can differ, since a flatter band nearby can outweigh that state.", "The rest of the states lies in shells that aren't named, such as most elements' outer s, or in no orbital, as between the atoms. Most metals' empty p shells aren't projected on, so their neighbours' counts and shares take in part of that weight.", "The empty d shell of Ba is projected on for the shares, and not for the counts.", "The d shell of Ba is wide enough to take in part of the neighbours' states, so its weight in the filled states can be too high.", "These states are calculated without spin–orbit coupling, which would split Ba 5p.", "The remaining notes are on the crystal's structure and ground state.", "The gap in r²SCAN+rVV10 is typically 20 to 30% too narrow, by our tests."], "structure": {"cell": {"a": 12.05, "b": 13.77, "c": 5.678, "beta": 99.83}, "sites": [["Ba", "4e", 0, 0.1369, 0.25], ["P", "8f", 0.2044, 0.4257, 0.1773], ["S", "8f", 0.1262, 0.0804, 0.7825], ["S", "8f", 0.1239, 0.3123, 0.0284], ["S", "8f", 0.1455, 0.4405, 0.506]], "relaxed_in": "r²SCAN+rVV10", "starting_structure": "a calculated one from the Alexandria database"}, "values": {"filled_shells": {"Ba 5p": {"electrons_per_atom": 6.0, "centre_eV": -12.45, "lower_mark_eV": -13.1, "upper_mark_eV": -12.0}, "P 3p": {"electrons_per_atom": 2.8, "centre_eV": null, "lower_mark_eV": null, "upper_mark_eV": -3.5}, "S 3p": {"electrons_per_atom": 4.6, "centre_eV": -2.43, "lower_mark_eV": -6.6, "upper_mark_eV": -0.5}}, "shares_within_0.3_eV_of_the_valence_band_top_percent": {"S 3p": 94, "Ba 5d": 1, "P 3p": 1, "the rest": 3}, "shares_within_0.3_eV_of_the_conduction_band_bottom_percent": {"S 3p": 43, "Ba 5d": 12, "P 3p": 8, "the rest": 37}, "shares_of_the_highest_filled_state_percent": {"S 3p": 96, "Ba 5d": 1, "the rest": 3}, "shares_of_the_lowest_empty_state_percent": {"S 3p": 41, "Ba 5d": 14, "P 3p": 7, "the rest": 37}}, "ground_state": {"method": "r²SCAN+rVV10", "program": "our DFT code", "energy_above_hull_meV_per_atom": 82, "magnetic_order": "none"}, "notes_on_the_results": {"notes": ["Part of P 3p lies far down, among the s bands, which pull its lower mark down to −13.4 eV, and can pull its centre too, which comes out at −7.61 eV, so neither is given as a value.", "The highest energy at which Ba 5p holds most of the states is −11.93 eV, and the next band begins 2.05 eV above that."]}, "run_times": {"this_property": ["Our DFT code, r²SCAN+rVV10 single point with density of states, 2 runs (18 atoms, 45 k-points, 490-point k-mesh for the density of states): 33 to 38 s each on 16 vCPUs (AMD EPYC).", "Of these, the runs added for the analysis of the shells (methods run: r²SCAN+rVV10) used 10 vCPU-minutes.", "Of these, the runs added for the analysis of the band edges (methods run: r²SCAN+rVV10) used 8.8 vCPU-minutes.", "A calculation may also rest on runs that weren't added for it."]}}